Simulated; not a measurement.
{"formula": "Ag3CrO4F", "space_group": "P-43m", "property": "refractive index and optical absorption", "method": {"name": "r²SCAN by independent particles, moved to HSE06's gap, without excitons, local fields, phonons or spin–orbit coupling", "program": "dft", "known_error": "In our tests on 54 crystals with direct gaps over 1.2 eV, it missed the refractive index measured below the gap by 3% on average, while Abbe numbers were about a quarter too high, and absorption near the edge was often only half the measured."}, "notes": ["The chromate ion also absorbs light below this gap, by an excitation within the ion, so the gap is no edge of absorption. The onsets and the Abbe number are then too high, and the index too low.", "The onsets share the error of HSE06's gap. We have no test on chromates, and in our tests on 35 oxides of other early transition metals with wide gaps, HSE06 lay 1.0 eV above the measured edge of absorption on average.", "The remaining notes are on the crystal's structure and ground state.", "The gap in r²SCAN is typically 20 to 30% too narrow, by our tests."], "caution": "Some of these results are doubtful; see the notes after them.", "structure": {"cell": {"a": 5.033}, "sites": [["Ag", "3c", 0, 0.5, 0.5], ["Cr", "1a", 0, 0, 0], ["O", "4e", 0.1896, 0.1896, 0.1896], ["F", "1b", 0.5, 0.5, 0.5]], "relaxed_in": "r²SCAN", "starting_structure": "a calculated one, made by putting other elements into a structure from the Materials Project or the Crystallography Open Database and relaxing it with the learned potential PET-OMat"}, "values": {"refractive_index_at_long_wavelengths": 2.33, "electronic_permittivity": 5.42, "refractive_index_at_589_nm": 2.56, "abbe_number": null, "onset_of_direct_absorption_at_1_per_μm_eV": 2.97, "onset_above_band_gap_eV": 0.5, "onset_of_direct_absorption_at_10_per_μm_eV": 3.01, "direct_absorption_at_589_nm_per_μm": 0, "efficiency_of_an_ideal_solar_cell_0.5_μm_thick_by_direct_absorption_percent": 4.2}, "ground_state": {"method": "r²SCAN", "program": "dft", "energy_above_hull_meV_per_atom": 12, "magnetic_order": "none"}, "notes_on_the_results": {"notes": ["Every transition is moved up by 1.04 eV, which makes the least direct gap 2.79 eV, as in HSE06. The band gap in HSE06 is 2.47 eV, and without phonons nothing is absorbed between the two.", "The transition across r²SCAN's least direct gap, at M, is forbidden or nearly so: its Kane energy 2|p|²/m is under 0.01 eV. The first transition at that point whose mean Kane energy is 1 eV or more lies 2.77 eV higher.", "Up to 10 eV, the mean ε₂, smoothed, has 5 peaks, of which the lowest in energy and the most prominent are 8.4 at 3.2 eV, 4.6 at 5.9 eV, 3.9 at 8.2 eV and 4.3 at 9.6 eV.", "The index rises by 0.2843 from 656 to 486 nm, for an Abbe number of 5.5, which doesn't count, since with phonons the crystal would absorb some of that light across its indirect gap.", "Sunlight (AM1.5G) offers 6.5 mA/cm² above the band gap of 2.47 eV, of which a film 500 nm thick on a mirror, with no reflection at its front, absorbs 2.1 by direct transitions. With only the radiative loss of a perfect absorber with that gap, a film's efficiency would be 4.2%. With so indirect a gap a real film also absorbs with a phonon's help, as silicon does, and could be far more efficient."]}, "run_times": {"this_property": ["HSE06 single point with band energies (9 atoms, 108 k-points, bands at 2 k-points): 22 s on 16 vCPUs (AMD EPYC).", "r²SCAN single point with independent-particle optics, 2 runs (9 atoms, 128 k-points): 10 s (1 k-point for the optics, 19 empty bands) and 56 s (33 empty bands) on 4 vCPUs (AMD EPYC).", "Together these used 10 vCPU-minutes."]}}